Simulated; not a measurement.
{"formula": "SnP3O9", "space_group": "P312", "property": "Seebeck coefficient against doping and temperature", "of": {"carriers": "electrons"}, "method": {"name": "Boltzmann equation at a constant relaxation time, on HSE06's bands with spin–orbit coupling, as our own script fitted them to its levels and r²SCAN's", "program": "The DFT code and BoltzTraP2 26.3.1", "known_error": "In our only tests with gaps over 1 eV in r²SCAN, on three oxides and TiCoSb, whose gaps reach 2.2 eV, it fell short of all 14 measured coefficients, typically by a third. Our checks add no k-points between the lines that a note describes, so a value can occasionally be off by several times what they show, above all where many bands cross near an edge, as in a supercell."}, "notes": ["Each mass is that of one parabolic band with as many electrons and the same conductivity or Seebeck coefficient.", "The values without an axis are for grains of all orientations side by side.", "While one sign of carrier conducts, the coefficient depends on how the relaxation time changes with energy, and not on its length. The second set of values has scattering in proportion to the density of states, which in doped crystals missed measurements by more, nearly always falling short, and sometimes had the wrong sign.", "The highest power factor is sought among the dopings of 10¹⁷ to 10²¹ per cm³ that give the coefficient the carriers' own sign, and leave the Fermi level within 0.5 eV of the gap.", "Doping only moves the Fermi level in the static crystal's bands, which is crude at 10²¹ per cm³. Phonon drag and polarons are left out, and whether the crystal can be so doped or so heated isn't calculated.", "The remaining notes are on the crystal's structure and ground state.", "The gap in r²SCAN is typically 20 to 30% too narrow, by our tests."], "caution": "The crystal's structure or ground state is in some doubt; see the notes after the results.", "structure": {"cell": {"a": 6.854, "c": 10.44}, "sites": [["Sn", "1a", 0, 0, 0], ["Sn", "1b", 0, 0, 0.5], ["P", "6l", 0.1238, 0.3957, 0.2786], ["O", "6l", 0.0542, 0.3056, 0.1485], ["O", "6l", 0.102, 0.4881, 0.6963], ["O", "6l", 0.2443, 0.0014, 0.39]], "relaxed_in": "r²SCAN", "starting_structure": "a calculated one from the Materials Project"}, "values": {"net_doping_per_cm3": [1e+18, 1e+19, 1e+20, 1e+21], "seebeck_coefficient_microvolt_per_K": {"300 K": [-522, -326, -147, -23], "600 K": [-608, -410, -217, -41], "900 K": [-647, -449, -252, -56]}, "seebeck_coefficient_with_scattering_by_density_of_states_microvolt_per_K": {"300 K": [-462, -267, -93, 4], "600 K": [-552, -355, -165, -3], "900 K": [-601, -402, -207, -18]}, "seebeck_coefficient_by_axis_microvolt_per_K": {"a": {"300 K": [-529, -333, -156, -25], "600 K": [-617, -419, -226, -45], "900 K": [-654, -456, -258, -59]}, "c": {"300 K": [-491, -294, -105, 33], "600 K": [-554, -356, -158, 30], "900 K": [-592, -394, -195, 7]}}, "conductivity_over_relaxation_time_1e18_per_ohm_m_s": {"300 K": [0.02, 0.2, 1.8, 9.8], "600 K": [0.015, 0.15, 1.4, 8.2], "900 K": [0.011, 0.11, 1.1, 6.6]}, "conductivity_over_relaxation_time_by_axis_1e18_per_ohm_m_s": {"a": {"300 K": [0.024, 0.24, 2.2, 14], "600 K": [0.019, 0.19, 1.8, 12], "900 K": [0.015, 0.15, 1.4, 9.3]}, "c": {"300 K": [0.012, 0.12, 0.92, 1.2], "600 K": [0.0065, 0.064, 0.53, 1.2], "900 K": [0.0038, 0.037, 0.32, 1.0]}}, "fermi_level_above_the_conduction_band_bottom_eV": {"300 K": [-0.09, -0.03, 0.05, 0.22], "600 K": [-0.25, -0.13, 0.0, 0.2], "900 K": [-0.43, -0.25, -0.07, 0.18]}, "conductivity_mass_in_electron_masses": {"300 K": [1.4, 1.4, 1.6, 2.9], "600 K": [1.9, 1.9, 2.0, 3.4], "900 K": [2.5, 2.5, 2.6, 4.3]}, "seebeck_mass_in_electron_masses": {"300 K": [1.2, 1.2, 1.3, 0.76], "600 K": [1.2, 1.2, 1.2, 0.69], "900 K": [1.1, 1.1, 1.1, 0.63]}, "highest_power_factor_over_relaxation_time_1e10_W_per_m_K2_s": {"300 K": 3.9, "600 K": 7.0, "900 K": 7.5}, "doping_at_that_power_factor_per_cm3": {"300 K": 1e+20, "600 K": 2e+20, "900 K": 2e+20}, "seebeck_coefficient_at_that_power_factor_microvolt_per_K": {"300 K": -150, "600 K": -177, "900 K": -190}, "gap_of_these_bands_eV": 4.64}, "ground_state": {"method": "r²SCAN", "program": "dft", "energy_above_hull_meV_per_atom": 34, "magnetic_order": "none"}, "notes_on_the_results": {"notes": ["The bands are r²SCAN's, corrected by a fit to HSE06's own levels at 32 k-points. Near the edges the fit misses a point that is left out of it by about 1 meV, on average.", "The bands have a gap of 4.64 eV, against a gap of 3.80 eV in r²SCAN with spin–orbit coupling.", "Within 0.3 eV of their bottom, the conduction bands have minima at A (one valley). Valleys with a barrier of under 15 meV between them count as one. Where two bands cross, the interpolation can make the crossing look like a valley.", "The sums count the calculated bands' states within 1.2 eV of the band edges, with BoltzTraP2's limit on the Fermi function's argument (fd._FD_XMAX) set to 60. For the second set, our script finds the mean squared velocity at each energy in bins of 0.005 meV, on up to eight randomly shifted k-meshes.", "BoltzTraP2 interpolated the bands from 93 k-points that symmetry leaves distinct, and misses further points near the edges by about 1 meV. The crystal's lattice planes lie up to 10.4 Å apart, so each k-point near a band edge was put on a line of 16 across the zone, at right angles to those planes. As a check, the sums were repeated with lines of half as many, and with a Fourier series that is smoother from one line to the next, each time with other random shifts. That changes the given tables of Seebeck coefficients and conductivities by 1% or less, with a coefficient's size taken as at least 86 μV/K and at most 500.", "The remaining notes are on the crystal's structure and ground state.", "Learned potentials relaxed some other structures of this formula and put them higher, and DFT didn't calculate them, so one may still be lower."]}, "run_times": {"this_property": ["r²SCAN+SOC single point with band energies, 3 runs (26 atoms, 24 k-points): from 17 s (bands at 4 k-points) to 61 s (bands at 42 k-points) on 16 vCPUs (AMD EPYC), summing to 2.1 min.", "Gaussian-process model of a hybrid's correction to the bands, 3 runs: 1 s each on 4 vCPUs (AMD EPYC), summing to 3 s.", "HSE06+SOC single point with band energies, 3 runs (26 atoms, 12 k-points, light settings): from 3.7 min to 4.9 min (both of those: bands at 9 k-points) on 32 vCPUs, summing to 13 min.", "r²SCAN+SOC single point with band energies (26 atoms, 24 k-points, bands at 69 k-points): 3.3 min on 16 vCPUs (Intel Xeon).", "BoltzTraP2, band interpolation and Boltzmann transport, 3 runs (26 atoms, 4 bands): from 9 s (49 irreducible k-points) to 12 s (93 irreducible k-points) on 4 vCPUs (Intel Xeon), summing to 31 s.", "BoltzTraP2, band interpolation and search for valleys (26 atoms, 4 bands, 30 irreducible k-points): 2 s on 4 vCPUs (Intel Xeon).", "Together these used 8.4 vCPU-hours."]}}